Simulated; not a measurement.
{"material": "amorphous Hf₀.₇Ti₀.₃O₂ on GaN", "family": "amorphous insulators on GaN and silicon carbide", "design": {"channel": "GaN", "host": "Hf", "guest": "Ti", "share": 0.3, "nitrogen": 0}, "what": "one periodic stack of amorphous Hf₀.₇Ti₀.₃O₂ and GaN(0001), with two interfaces", "formula": "Ga120Hf25Ti11H18N120O81", "method": "Quenched from the melt with the learned potential PET-MAD, and partly relaxed in r²SCAN with the channel's inner planes held. The barriers use this stack's line-up, HSE06 edges for the channel, and dielectric-dependent PBE0 edges for the vibrating glass. The channel is two mirrored halves, whose backs are capped with hydrogen and face each other across a gap.", "check_against_measurements": {"summary": "Barriers for holes were compared with 18 photoemission values from three groups, mostly of simple oxides on GaN. A change of insulator within one group's values was 0.63 eV off, against 1.03 eV for predicting no change, but among the metal oxides alone it was hardly better than predicting no change. Barriers for electrons failed the same check (1.6 eV off, no better than no change), and oxynitrides, the interface's own dipole and the other properties are unchecked.", "properties": {"barrier for holes": {"bar": "missed, with an error in a change of 0.63 eV, where 0.5 was allowed and predicting no change gives 1.03", "least_change_taken_as_resolved": "0.65 eV"}}, "failed": {"barrier for electrons": "an error in a change of 1.63 eV, against a bar of 0.50 and 1.60 for predicting no change"}}, "known_limit": "Against 12 measured cases on GaN and SiC, ten of this method's conduction edges were within about 0.8 eV, as often high as low. MgO's was about 3 eV too low, and that of an oxide of Al and Ti 1.5 eV too high. So a change in the barrier for electrons between insulators was no better than predicting none.", "caveats": ["By our own rule, a cell is partly crystallised if its cations' strongest Bragg peak is over half a perfect crystal's. Glassy ones have 0.15 to 0.4 of it, and some lie between.", "The hybrid's gaps of these glasses can miss those of real films by about 2 eV either way. Silica's is 9.9 eV against a measured 8.9 (Afanas'ev and Stesmans, 2000), and MgO's barriers on GaN are 2.3 eV for holes and 0.1 for electrons, against a measured 1.2 and 2.8 (Supardan and colleagues, 2019)."], "against_photoemission": "This very pair wasn't compared. In the check's HfO₂ on GaN, the barrier for holes is 0.31 eV above the median of 2 series of measurements (whose values span 1.3 eV). This design may miss by another amount.", "quench_ps": 13.8, "partly_crystallised": false, "strongest_bragg_peak_of_the_cations": 0.32, "barriers_ev": {"electrons": 1.23, "holes": 0.906}, "r2scan_gap_at_one_k_point_ev": 2.106, "largest_force_left_ev_angstrom": 0.15, "structure_from_learned_potential": {"lattice_angstrom": [[9.567, 5.524, 0.0], [-9.567, 5.524, 0.0], [0.0, 0.0, 46.647]], "sites_fractional": [["Ga", 0.9949, 0.4996, 0.6023], ["Ga", 0.1629, 0.83, 0.6024], ["Ga", 0.9996, 0.0001, 0.6012], ["Ga", 0.1679, 0.3323, 0.6019], ["Ga", 0.3246, 0.6622, 0.6023], ["Ga", 0.3321, 0.1677, 0.5998], ["Ga", 0.4971, 0.4979, 0.6005], ["Ga", 0.6611, 0.8287, 0.6006], ["Ga", 0.4977, 0.994, 0.6032], ["Ga", 0.6625, 0.3345, 0.6015], ["Ga", 0.8301, 0.6657, 0.6], ["Ga", 0.8305, 0.1647, 0.5946], ["N", 0.1605, 0.6625, 0.5874], ["N", 0.3327, 0.9979, 0.589], ["N", 0.1647, 0.1666, 0.5865], ["N", 0.331, 0.4995, 0.5876], ["N", 0.4936, 0.8272, 0.5878], ["N", 0.4995, 0.3338, 0.5865], ["N", 0.6631, 0.6649, 0.5865], ["N", 0.829, 0.9969, 0.5875], ["N", 0.6628, 0.1656, 0.5884], ["N", 0.8302, 0.4978, 0.5874], ["N", 0.9981, 0.833, 0.5879], ["N", 0.9989, 0.3331, 0.5887], ["Ga", 0.1663, 0.6664, 0.546], ["Ga", 0.3331, 0.9992, 0.5465], ["Ga", 0.1667, 0.1671, 0.5455], ["Ga", 0.3335, 0.5006, 0.546], ["Ga", 0.4986, 0.832, 0.5461], ["Ga", 0.5001, 0.3339, 0.5453], ["Ga", 0.666, 0.666, 0.5453], ["Ga", 0.833, 0.9978, 0.545], ["Ga", 0.664, 0.1664, 0.5455], ["Ga", 0.8332, 0.4997, 0.5458], ["Ga", 0.0003, 0.8332, 0.546], ["Ga", 0.0021, 0.3355, 0.5455], ["N", 0.0, 0.5, 0.5321], ["N", 0.1667, 0.8333, 0.5321], ["N", 0.0, 0.0, 0.5321], ["N", 0.1667, 0.3333, 0.5321], ["N", 0.3333, 0.6667, 0.5321], ["N", 0.3333, 0.1667, 0.5321], ["N", 0.5, 0.5, 0.5321], ["N", 0.6667, 0.8333, 0.5321], ["N", 0.5, 0.0, 0.5321], ["N", 0.6667, 0.3333, 0.5321], ["N", 0.8333, 0.6667, 0.5321], ["N", 0.8333, 0.1667, 0.5321], ["Ga", 0.0, 0.5, 0.4901], ["Ga", 0.1667, 0.8333, 0.4901], ["Ga", 0.0, 0.0, 0.4901], ["Ga", 0.1667, 0.3333, 0.4901], ["Ga", 0.3333, 0.6667, 0.4901], ["Ga", 0.3333, 0.1667, 0.4901], ["Ga", 0.5, 0.5, 0.4901], ["Ga", 0.6667, 0.8333, 0.4901], ["Ga", 0.5, 0.0, 0.4901], ["Ga", 0.6667, 0.3333, 0.4901], ["Ga", 0.8333, 0.6667, 0.4901], ["Ga", 0.8333, 0.1667, 0.4901], ["N", 0.1667, 0.6667, 0.4764], ["N", 0.3333, 1.0, 0.4764], ["N", 0.1667, 0.1667, 0.4764], ["N", 0.3333, 0.5, 0.4764], ["N", 0.5, 0.8333, 0.4764], ["N", 0.5, 0.3333, 0.4764], ["N", 0.6667, 0.6667, 0.4764], ["N", 0.8333, 1.0, 0.4764], ["N", 0.6667, 0.1667, 0.4764], ["N", 0.8333, 0.5, 0.4764], ["N", 0.0, 0.8333, 0.4764], ["N", 1.0, 0.3333, 0.4764], ["Ga", 0.1667, 0.6667, 0.4345], ["Ga", 0.3333, 1.0, 0.4345], ["Ga", 0.1667, 0.1667, 0.4345], ["Ga", 0.3333, 0.5, 0.4345], ["Ga", 0.5, 0.8333, 0.4345], ["Ga", 0.5, 0.3333, 0.4345], ["Ga", 0.6667, 0.6667, 0.4345], ["Ga", 0.8333, 1.0, 0.4345], ["Ga", 0.6667, 0.1667, 0.4345], ["Ga", 0.8333, 0.5, 0.4345], ["Ga", 0.0, 0.8333, 0.4345], ["Ga", 1.0, 0.3333, 0.4345], ["N", 0.0, 0.5, 0.4207], ["N", 0.1667, 0.8333, 0.4207], ["N", 0.0, 0.0, 0.4207], ["N", 0.1667, 0.3333, 0.4207], ["N", 0.3333, 0.6667, 0.4207], ["N", 0.3333, 0.1667, 0.4207], ["N", 0.5, 0.5, 0.4207], ["N", 0.6667, 0.8333, 0.4207], ["N", 0.5, 0.0, 0.4207], ["N", 0.6667, 0.3333, 0.4207], ["N", 0.8333, 0.6667, 0.4207], ["N", 0.8333, 0.1667, 0.4207], ["Ga", 0.0, 0.5, 0.3788], ["Ga", 0.1667, 0.8333, 0.3788], ["Ga", 0.0, 0.0, 0.3788], ["Ga", 0.1667, 0.3333, 0.3788], ["Ga", 0.3333, 0.6667, 0.3788], ["Ga", 0.3333, 0.1667, 0.3788], ["Ga", 0.5, 0.5, 0.3788], ["Ga", 0.6667, 0.8333, 0.3788], ["Ga", 0.5, 0.0, 0.3788], ["Ga", 0.6667, 0.3333, 0.3788], ["Ga", 0.8333, 0.6667, 0.3788], ["Ga", 0.8333, 0.1667, 0.3788], ["N", 0.1667, 0.6667, 0.3651], ["N", 0.3333, 1.0, 0.3651], ["N", 0.1667, 0.1667, 0.3651], ["N", 0.3333, 0.5, 0.3651], ["N", 0.5, 0.8333, 0.3651], ["N", 0.5, 0.3333, 0.3651], ["N", 0.6667, 0.6667, 0.3651], ["N", 0.8333, 1.0, 0.3651], ["N", 0.6667, 0.1667, 0.3651], ["N", 0.8333, 0.5, 0.3651], ["N", 0.0, 0.8333, 0.3651], ["N", 1.0, 0.3333, 0.3651], ["H", 0.3333, 1.0, 0.3432], ["H", 0.1667, 0.1667, 0.3432], ["H", 0.3333, 0.5, 0.3432], ["H", 0.5, 0.8333, 0.3432], ["H", 0.6667, 0.6667, 0.3432], ["H", 0.6667, 0.1667, 0.3432], ["H", 0.8333, 0.5, 0.3432], ["H", 0.0, 0.8333, 0.3432], ["H", 1.0, 0.3333, 0.3432], ["Ga", 0.0039, 0.5031, 0.0001], ["Ga", 0.1671, 0.8304, 0.9995], ["Ga", 0.0025, 0.0007, 0.0005], ["Ga", 0.1687, 0.334, 0.003], ["Ga", 0.3364, 0.6689, 0.9987], ["Ga", 0.3386, 0.1666, 0.9996], ["Ga", 0.5033, 0.5031, 0.9995], ["Ga", 0.6675, 0.833, 0.0], ["Ga", 0.4969, 0.9949, 0.0026], ["Ga", 0.667, 0.3304, 0.9969], ["Ga", 0.8315, 0.6682, 0.9992], ["Ga", 0.8303, 0.1651, 0.0004], ["N", 0.1699, 0.6672, 0.014], ["N", 0.3298, 0.9979, 0.0141], ["N", 0.1707, 0.1665, 0.014], ["N", 0.336, 0.5024, 0.0133], ["N", 0.5013, 0.8308, 0.0147], ["N", 0.503, 0.3353, 0.0127], ["N", 0.6683, 0.6679, 0.0143], ["N", 0.8354, 0.0, 0.0133], ["N", 0.6644, 0.1651, 0.0141], ["N", 0.8331, 0.4999, 0.0116], ["N", 0.0004, 0.8321, 0.0134], ["N", 0.9999, 0.334, 0.0143], ["Ga", 0.1676, 0.6669, 0.0555], ["Ga", 0.3322, 0.9996, 0.0558], ["Ga", 0.1675, 0.1661, 0.0558], ["Ga", 0.3347, 0.5015, 0.0555], ["Ga", 0.5001, 0.8324, 0.0559], ["Ga", 0.5009, 0.3338, 0.0549], ["Ga", 0.6671, 0.667, 0.0557], ["Ga", 0.8334, 0.9999, 0.0554], ["Ga", 0.6666, 0.1672, 0.0556], ["Ga", 0.8328, 0.4997, 0.0546], ["Ga", 0.0001, 0.8328, 0.0553], ["Ga", 0.9996, 0.3336, 0.0559], ["N", 0.0, 0.5, 0.0694], ["N", 0.1667, 0.8333, 0.0694], ["N", 0.0, 0.0, 0.0694], ["N", 0.1667, 0.3333, 0.0694], ["N", 0.3333, 0.6667, 0.0694], ["N", 0.3333, 0.1667, 0.0694], ["N", 0.5, 0.5, 0.0694], ["N", 0.6667, 0.8333, 0.0694], ["N", 0.5, 0.0, 0.0694], ["N", 0.6667, 0.3333, 0.0694], ["N", 0.8333, 0.6667, 0.0694], ["N", 0.8333, 0.1667, 0.0694], ["Ga", 0.0, 0.5, 0.1114], ["Ga", 0.1667, 0.8333, 0.1114], ["Ga", 0.0, 0.0, 0.1114], ["Ga", 0.1667, 0.3333, 0.1114], ["Ga", 0.3333, 0.6667, 0.1114], ["Ga", 0.3333, 0.1667, 0.1114], ["Ga", 0.5, 0.5, 0.1114], ["Ga", 0.6667, 0.8333, 0.1114], ["Ga", 0.5, 0.0, 0.1114], ["Ga", 0.6667, 0.3333, 0.1114], ["Ga", 0.8333, 0.6667, 0.1114], ["Ga", 0.8333, 0.1667, 0.1114], ["N", 0.1667, 0.6667, 0.1251], ["N", 0.3333, 1.0, 0.1251], ["N", 0.1667, 0.1667, 0.1251], ["N", 0.3333, 0.5, 0.1251], ["N", 0.5, 0.8333, 0.1251], ["N", 0.5, 0.3333, 0.1251], ["N", 0.6667, 0.6667, 0.1251], ["N", 0.8333, 1.0, 0.1251], ["N", 0.6667, 0.1667, 0.1251], ["N", 0.8333, 0.5, 0.1251], ["N", 0.0, 0.8333, 0.1251], ["N", 1.0, 0.3333, 0.1251], ["Ga", 0.1667, 0.6667, 0.167], ["Ga", 0.3333, 1.0, 0.167], ["Ga", 0.1667, 0.1667, 0.167], ["Ga", 0.3333, 0.5, 0.167], ["Ga", 0.5, 0.8333, 0.167], ["Ga", 0.5, 0.3333, 0.167], ["Ga", 0.6667, 0.6667, 0.167], ["Ga", 0.8333, 1.0, 0.167], ["Ga", 0.6667, 0.1667, 0.167], ["Ga", 0.8333, 0.5, 0.167], ["Ga", 0.0, 0.8333, 0.167], ["Ga", 1.0, 0.3333, 0.167], ["N", 0.0, 0.5, 0.1808], ["N", 0.1667, 0.8333, 0.1808], ["N", 0.0, 0.0, 0.1808], ["N", 0.1667, 0.3333, 0.1808], ["N", 0.3333, 0.6667, 0.1808], ["N", 0.3333, 0.1667, 0.1808], ["N", 0.5, 0.5, 0.1808], ["N", 0.6667, 0.8333, 0.1808], ["N", 0.5, 0.0, 0.1808], ["N", 0.6667, 0.3333, 0.1808], ["N", 0.8333, 0.6667, 0.1808], ["N", 0.8333, 0.1667, 0.1808], ["Ga", 0.0, 0.5, 0.2227], ["Ga", 0.1667, 0.8333, 0.2227], ["Ga", 0.0, 0.0, 0.2227], ["Ga", 0.1667, 0.3333, 0.2227], ["Ga", 0.3333, 0.6667, 0.2227], ["Ga", 0.3333, 0.1667, 0.2227], ["Ga", 0.5, 0.5, 0.2227], ["Ga", 0.6667, 0.8333, 0.2227], ["Ga", 0.5, 0.0, 0.2227], ["Ga", 0.6667, 0.3333, 0.2227], ["Ga", 0.8333, 0.6667, 0.2227], ["Ga", 0.8333, 0.1667, 0.2227], ["N", 0.1667, 0.6667, 0.2364], ["N", 0.3333, 1.0, 0.2364], ["N", 0.1667, 0.1667, 0.2364], ["N", 0.3333, 0.5, 0.2364], ["N", 0.5, 0.8333, 0.2364], ["N", 0.5, 0.3333, 0.2364], ["N", 0.6667, 0.6667, 0.2364], ["N", 0.8333, 1.0, 0.2364], ["N", 0.6667, 0.1667, 0.2364], ["N", 0.8333, 0.5, 0.2364], ["N", 0.0, 0.8333, 0.2364], ["N", 1.0, 0.3333, 0.2364], ["H", 0.3333, 1.0, 0.2583], ["H", 0.1667, 0.1667, 0.2583], ["H", 0.3333, 0.5, 0.2583], ["H", 0.5, 0.8333, 0.2583], ["H", 0.6667, 0.6667, 0.2583], ["H", 0.6667, 0.1667, 0.2583], ["H", 0.8333, 0.5, 0.2583], ["H", 0.0, 0.8333, 0.2583], ["H", 1.0, 0.3333, 0.2583], ["O", 0.4451, 0.2973, 0.8559], ["O", 0.152, 0.9509, 0.8544], ["Hf", 0.8751, 0.9528, 0.7123], ["O", 0.4684, 0.0035, 0.8045], ["Ti", 0.4932, 0.4535, 0.8824], ["O", 0.7572, 0.7631, 0.6918], ["O", 0.2399, 0.9939, 0.7396], ["Hf", 0.1078, 0.7763, 0.7436], ["O", 0.6608, 0.4929, 0.6846], ["O", 0.5709, 0.7388, 0.9117], ["Ti", 0.8598, 0.58, 0.8069], ["O", 0.3496, 0.5479, 0.7362], ["O", 0.8663, 0.7793, 0.9041], ["O", 0.7314, 0.0124, 0.6948], ["Hf", 0.4532, 0.7341, 0.876], ["O", 0.2048, 0.8009, 0.7029], ["O", 0.0893, 0.5784, 0.7365], ["O", 0.7829, 0.2323, 0.7543], ["O", 0.0765, 0.7354, 0.9065], ["Hf", 0.5421, 0.4124, 0.8201], ["Hf", 0.6311, 0.1918, 0.7886], ["O", 0.9397, 0.6347, 0.8411], ["O", 0.3651, 0.5249, 0.8777], ["O", 0.1475, 0.189, 0.857], ["Hf", 0.8846, 0.134, 0.7787], ["O", 0.042, 0.2144, 0.913], ["Hf", 0.9871, 0.7774, 0.8719], ["O", 0.5275, 0.5391, 0.9607], ["O", 0.7867, 0.453, 0.7381], ["Hf", 0.1248, 0.6591, 0.6686], ["O", 0.1416, 0.0157, 0.911], ["O", 0.654, 0.8285, 0.9604], ["O", 0.3428, 0.2033, 0.638], ["O", 0.7948, 0.648, 0.6387], ["Hf", 0.0464, 0.0384, 0.8267], ["O", 0.0342, 0.5072, 0.9604], ["O", 0.1397, 0.7972, 0.9599], ["Hf", 0.5228, 0.133, 0.9376], ["O", 0.5916, 0.5598, 0.8523], ["O", 0.9352, 0.5996, 0.6883], ["Ti", 0.6658, 0.6605, 0.6594], ["O", 0.8867, 0.8558, 0.8461], ["O", 0.6501, 0.338, 0.6412], ["O", 0.335, 0.7423, 0.844], ["Hf", 0.1912, 0.1757, 0.9386], ["O", 0.9621, 0.4387, 0.7954], ["Hf", 0.0029, 0.3235, 0.9427], ["O", 0.3457, 0.1626, 0.9591], ["O", 0.2853, 0.6335, 0.6415], ["Ti", 0.3256, 0.5078, 0.6656], ["O", 0.7846, 0.2997, 0.6894], ["Ti", 0.7259, 0.8029, 0.824], ["O", 0.5291, 0.9747, 0.6406], ["Hf", 0.4811, 0.5976, 0.7694], ["O", 0.0319, 0.0068, 0.9607], ["O", 0.6072, 0.0194, 0.9199], ["O", 0.1175, 0.4802, 0.9102], ["Ti", 0.5249, 0.855, 0.9378], ["O", 0.2462, 0.0563, 0.6817], ["O", 0.7525, 0.1331, 0.8061], ["Hf", 0.7751, 0.614, 0.7205], ["O", 0.1602, 0.3178, 0.9628], ["O", 0.4661, 0.9684, 0.9637], ["O", 0.177, 0.5034, 0.6884], ["Hf", 0.1637, 0.3574, 0.8826], ["O", 0.856, 0.9619, 0.8036], ["O", 0.4958, 0.5035, 0.641], ["O", 0.1531, 0.0114, 0.7968], ["O", 0.0134, 0.0316, 0.639], ["Hf", 0.5641, 0.8793, 0.6716], ["O", 0.6177, 0.8299, 0.8483], ["Hf", 0.0029, 0.8357, 0.9364], ["O", 0.4169, 0.4439, 0.7961], ["O", 0.7131, 0.3938, 0.8067], ["O", 0.362, 0.7831, 0.908], ["O", 0.3085, 0.2983, 0.9032], ["O", 0.6321, 0.61, 0.745], ["O", 0.9482, 0.809, 0.7288], ["O", 0.1508, 0.7961, 0.6405], ["Hf", 0.4831, 0.3126, 0.6686], ["O", 0.0358, 0.1206, 0.6986], ["Hf", 0.3909, 0.7937, 0.805], ["O", 0.4813, 0.6673, 0.6792], ["Hf", 0.1562, 0.1646, 0.6646], ["O", 0.0436, 0.3383, 0.7519], ["O", 0.1842, 0.3423, 0.6411], ["Hf", 0.2827, 0.1225, 0.8782], ["O", 0.3354, 0.3565, 0.6841], ["Ti", 0.1735, 0.4736, 0.7279], ["O", 0.5077, 0.1924, 0.6979], ["O", 0.2532, 0.8208, 0.7762], ["Hf", 0.1266, 0.4225, 0.8076], ["Hf", 0.6507, 0.1417, 0.7162], ["O", 0.8212, 0.9959, 0.7479], ["O", 0.5184, 0.1044, 0.7513], ["Hf", 0.1834, 0.667, 0.9324], ["Ti", 0.8103, 0.4416, 0.6676], ["O", 0.3427, 0.6921, 0.9592], ["O", 0.0666, 0.2187, 0.8018], ["O", 0.9659, 0.4896, 0.6422], ["O", 0.9547, 0.6435, 0.7725], ["O", 0.7239, 0.6354, 0.8057], ["O", 0.5594, 0.7746, 0.7922], ["O", 0.4797, 0.9535, 0.701], ["O", 0.4344, 0.1294, 0.9008], ["O", 0.8384, 0.1841, 0.9617], ["Ti", 0.6538, 0.6585, 0.9367], ["Ti", 0.3329, 0.005, 0.7054], ["O", 0.8253, 0.6996, 0.9594], ["O", 0.6184, 0.5157, 0.9101], ["O", 0.6651, 0.8133, 0.6402], ["O", 0.2852, 0.5902, 0.7895], ["Ti", 0.9254, 0.4413, 0.7564], ["Hf", 0.3261, 0.0354, 0.7803], ["O", 0.6517, 0.3015, 0.9583], ["O", 0.4601, 0.2258, 0.7966], ["O", 0.1075, 0.4197, 0.848]]}, "structure_after_r2scan": {"lattice_angstrom": [[9.567, 5.524, 0.0], [-9.567, 5.524, 0.0], [0.0, 0.0, 46.647]], "sites_fractional": [["Ga", 0.9963, 0.5008, 0.6022], ["Ga", 0.1647, 0.8313, 0.6029], ["Ga", 0.0007, 0.0016, 0.602], ["Ga", 0.1694, 0.3337, 0.6022], ["Ga", 0.3258, 0.6633, 0.6025], ["Ga", 0.3335, 0.1689, 0.6005], ["Ga", 0.4986, 0.4997, 0.601], ["Ga", 0.6631, 0.8303, 0.6013], ["Ga", 0.4997, 0.9953, 0.6038], ["Ga", 0.6637, 0.3359, 0.6015], ["Ga", 0.8317, 0.6669, 0.6008], ["Ga", 0.8315, 0.1658, 0.5953], ["N", 0.1619, 0.6638, 0.5875], ["N", 0.3345, 0.9993, 0.5894], ["N", 0.1661, 0.1675, 0.5869], ["N", 0.3326, 0.5008, 0.5878], ["N", 0.4955, 0.8285, 0.5882], ["N", 0.5002, 0.3354, 0.5868], ["N", 0.6649, 0.6663, 0.587], ["N", 0.8304, 0.9981, 0.5877], ["N", 0.664, 0.167, 0.5885], ["N", 0.8314, 0.4993, 0.5875], ["N", 0.9995, 0.8343, 0.5883], ["N", 0.0001, 0.3341, 0.5888], ["Ga", 0.1664, 0.6666, 0.5461], ["Ga", 0.3333, 0.9995, 0.5468], ["Ga", 0.1669, 0.1671, 0.5458], ["Ga", 0.3337, 0.5007, 0.5462], ["Ga", 0.4988, 0.8321, 0.5464], ["Ga", 0.4999, 0.334, 0.5456], ["Ga", 0.6662, 0.6662, 0.5457], ["Ga", 0.8331, 0.998, 0.5453], ["Ga", 0.6642, 0.1665, 0.5457], ["Ga", 0.8332, 0.5001, 0.5459], ["Ga", 0.0004, 0.8334, 0.5463], ["Ga", 0.0021, 0.3354, 0.5457], ["N", 0.0, 0.5, 0.5321], ["N", 0.1667, 0.8333, 0.5321], ["N", 0.0, 0.0, 0.5321], ["N", 0.1667, 0.3333, 0.5321], ["N", 0.3333, 0.6667, 0.5321], ["N", 0.3333, 0.1667, 0.5321], ["N", 0.5, 0.5, 0.5321], ["N", 0.6667, 0.8333, 0.5321], ["N", 0.5, 0.0, 0.5321], ["N", 0.6667, 0.3333, 0.5321], ["N", 0.8333, 0.6667, 0.5321], ["N", 0.8333, 0.1667, 0.5321], ["Ga", 0.0, 0.5, 0.4901], ["Ga", 0.1667, 0.8333, 0.4901], ["Ga", 0.0, 0.0, 0.4901], ["Ga", 0.1667, 0.3333, 0.4901], ["Ga", 0.3333, 0.6667, 0.4901], ["Ga", 0.3333, 0.1667, 0.4901], ["Ga", 0.5, 0.5, 0.4901], ["Ga", 0.6667, 0.8333, 0.4901], ["Ga", 0.5, 0.0, 0.4901], ["Ga", 0.6667, 0.3333, 0.4901], ["Ga", 0.8333, 0.6667, 0.4901], ["Ga", 0.8333, 0.1667, 0.4901], ["N", 0.1667, 0.6667, 0.4764], ["N", 0.3333, 1.0, 0.4764], ["N", 0.1667, 0.1667, 0.4764], ["N", 0.3333, 0.5, 0.4764], ["N", 0.5, 0.8333, 0.4764], ["N", 0.5, 0.3333, 0.4764], ["N", 0.6667, 0.6667, 0.4764], ["N", 0.8333, 1.0, 0.4764], ["N", 0.6667, 0.1667, 0.4764], ["N", 0.8333, 0.5, 0.4764], ["N", 0.0, 0.8333, 0.4764], ["N", 1.0, 0.3333, 0.4764], ["Ga", 0.1667, 0.6667, 0.4345], ["Ga", 0.3333, 1.0, 0.4345], ["Ga", 0.1667, 0.1667, 0.4345], ["Ga", 0.3333, 0.5, 0.4345], ["Ga", 0.5, 0.8333, 0.4345], ["Ga", 0.5, 0.3333, 0.4345], ["Ga", 0.6667, 0.6667, 0.4345], ["Ga", 0.8333, 1.0, 0.4345], ["Ga", 0.6667, 0.1667, 0.4345], ["Ga", 0.8333, 0.5, 0.4345], ["Ga", 0.0, 0.8333, 0.4345], ["Ga", 1.0, 0.3333, 0.4345], ["N", 0.0, 0.5, 0.4207], ["N", 0.1667, 0.8333, 0.4207], ["N", 0.0, 0.0, 0.4207], ["N", 0.1667, 0.3333, 0.4207], ["N", 0.3333, 0.6667, 0.4207], ["N", 0.3333, 0.1667, 0.4207], ["N", 0.5, 0.5, 0.4207], ["N", 0.6667, 0.8333, 0.4207], ["N", 0.5, 0.0, 0.4207], ["N", 0.6667, 0.3333, 0.4207], ["N", 0.8333, 0.6667, 0.4207], ["N", 0.8333, 0.1667, 0.4207], ["Ga", 0.0, 0.5, 0.3788], ["Ga", 0.1667, 0.8333, 0.3788], ["Ga", 0.0, 0.0, 0.3788], ["Ga", 0.1667, 0.3333, 0.3788], ["Ga", 0.3333, 0.6667, 0.3788], ["Ga", 0.3333, 0.1667, 0.3788], ["Ga", 0.5, 0.5, 0.3788], ["Ga", 0.6667, 0.8333, 0.3788], ["Ga", 0.5, 0.0, 0.3788], ["Ga", 0.6667, 0.3333, 0.3788], ["Ga", 0.8333, 0.6667, 0.3788], ["Ga", 0.8333, 0.1667, 0.3788], ["N", 0.1667, 0.6667, 0.3651], ["N", 0.3333, 1.0, 0.3651], ["N", 0.1667, 0.1667, 0.3651], ["N", 0.3333, 0.5, 0.3651], ["N", 0.5, 0.8333, 0.3651], ["N", 0.5, 0.3333, 0.3651], ["N", 0.6667, 0.6667, 0.3651], ["N", 0.8333, 1.0, 0.3651], ["N", 0.6667, 0.1667, 0.3651], ["N", 0.8333, 0.5, 0.3651], ["N", 0.0, 0.8333, 0.3651], ["N", 1.0, 0.3333, 0.3651], ["H", 0.3333, 1.0, 0.3432], ["H", 0.1667, 0.1667, 0.3432], ["H", 0.3333, 0.5, 0.3432], ["H", 0.5, 0.8333, 0.3432], ["H", 0.6667, 0.6667, 0.3432], ["H", 0.6667, 0.1667, 0.3432], ["H", 0.8333, 0.5, 0.3432], ["H", 0.0, 0.8333, 0.3432], ["H", 1.0, 0.3333, 0.3432], ["Ga", 0.0053, 0.5031, 0.9999], ["Ga", 0.1673, 0.8302, 0.9993], ["Ga", 0.0039, 0.0011, 0.0001], ["Ga", 0.1687, 0.3339, 0.0028], ["Ga", 0.3372, 0.6697, 0.9989], ["Ga", 0.339, 0.1673, 0.9997], ["Ga", 0.5042, 0.5036, 0.9999], ["Ga", 0.6682, 0.8337, 0.0003], ["Ga", 0.4973, 0.9954, 0.0026], ["Ga", 0.6678, 0.3308, 0.9974], ["Ga", 0.8328, 0.6696, 0.999], ["Ga", 0.8318, 0.166, 0.0005], ["N", 0.1706, 0.6677, 0.014], ["N", 0.3302, 0.9982, 0.014], ["N", 0.1714, 0.167, 0.014], ["N", 0.3364, 0.5027, 0.0133], ["N", 0.502, 0.8316, 0.0148], ["N", 0.5038, 0.3358, 0.0129], ["N", 0.6696, 0.6687, 0.0144], ["N", 0.8368, 0.0006, 0.0133], ["N", 0.6653, 0.1653, 0.0141], ["N", 0.8347, 0.5011, 0.0114], ["N", 0.0014, 0.8328, 0.0133], ["N", 0.001, 0.3346, 0.0144], ["Ga", 0.1676, 0.667, 0.0554], ["Ga", 0.3321, 0.9995, 0.0557], ["Ga", 0.1675, 0.1662, 0.0557], ["Ga", 0.3345, 0.5014, 0.0554], ["Ga", 0.5001, 0.8326, 0.056], ["Ga", 0.5009, 0.3337, 0.0549], ["Ga", 0.6674, 0.6671, 0.0557], ["Ga", 0.8337, 1.0, 0.0553], ["Ga", 0.6667, 0.1671, 0.0556], ["Ga", 0.8331, 0.5, 0.0545], ["Ga", 0.0002, 0.8329, 0.0552], ["Ga", 0.9997, 0.3337, 0.0559], ["N", 0.0, 0.5, 0.0694], ["N", 0.1667, 0.8333, 0.0694], ["N", 0.0, 0.0, 0.0694], ["N", 0.1667, 0.3333, 0.0694], ["N", 0.3333, 0.6667, 0.0694], ["N", 0.3333, 0.1667, 0.0694], ["N", 0.5, 0.5, 0.0694], ["N", 0.6667, 0.8333, 0.0694], ["N", 0.5, 0.0, 0.0694], ["N", 0.6667, 0.3333, 0.0694], ["N", 0.8333, 0.6667, 0.0694], ["N", 0.8333, 0.1667, 0.0694], ["Ga", 0.0, 0.5, 0.1114], ["Ga", 0.1667, 0.8333, 0.1114], ["Ga", 0.0, 0.0, 0.1114], ["Ga", 0.1667, 0.3333, 0.1114], ["Ga", 0.3333, 0.6667, 0.1114], ["Ga", 0.3333, 0.1667, 0.1114], ["Ga", 0.5, 0.5, 0.1114], ["Ga", 0.6667, 0.8333, 0.1114], ["Ga", 0.5, 0.0, 0.1114], ["Ga", 0.6667, 0.3333, 0.1114], ["Ga", 0.8333, 0.6667, 0.1114], ["Ga", 0.8333, 0.1667, 0.1114], ["N", 0.1667, 0.6667, 0.1251], ["N", 0.3333, 1.0, 0.1251], ["N", 0.1667, 0.1667, 0.1251], ["N", 0.3333, 0.5, 0.1251], ["N", 0.5, 0.8333, 0.1251], ["N", 0.5, 0.3333, 0.1251], ["N", 0.6667, 0.6667, 0.1251], ["N", 0.8333, 1.0, 0.1251], ["N", 0.6667, 0.1667, 0.1251], ["N", 0.8333, 0.5, 0.1251], ["N", 0.0, 0.8333, 0.1251], ["N", 1.0, 0.3333, 0.1251], ["Ga", 0.1667, 0.6667, 0.167], ["Ga", 0.3333, 1.0, 0.167], ["Ga", 0.1667, 0.1667, 0.167], ["Ga", 0.3333, 0.5, 0.167], ["Ga", 0.5, 0.8333, 0.167], ["Ga", 0.5, 0.3333, 0.167], ["Ga", 0.6667, 0.6667, 0.167], ["Ga", 0.8333, 1.0, 0.167], ["Ga", 0.6667, 0.1667, 0.167], ["Ga", 0.8333, 0.5, 0.167], ["Ga", 0.0, 0.8333, 0.167], ["Ga", 1.0, 0.3333, 0.167], ["N", 0.0, 0.5, 0.1808], ["N", 0.1667, 0.8333, 0.1808], ["N", 0.0, 0.0, 0.1808], ["N", 0.1667, 0.3333, 0.1808], ["N", 0.3333, 0.6667, 0.1808], ["N", 0.3333, 0.1667, 0.1808], ["N", 0.5, 0.5, 0.1808], ["N", 0.6667, 0.8333, 0.1808], ["N", 0.5, 0.0, 0.1808], ["N", 0.6667, 0.3333, 0.1808], ["N", 0.8333, 0.6667, 0.1808], ["N", 0.8333, 0.1667, 0.1808], ["Ga", 0.0, 0.5, 0.2227], ["Ga", 0.1667, 0.8333, 0.2227], ["Ga", 0.0, 0.0, 0.2227], ["Ga", 0.1667, 0.3333, 0.2227], ["Ga", 0.3333, 0.6667, 0.2227], ["Ga", 0.3333, 0.1667, 0.2227], ["Ga", 0.5, 0.5, 0.2227], ["Ga", 0.6667, 0.8333, 0.2227], ["Ga", 0.5, 0.0, 0.2227], ["Ga", 0.6667, 0.3333, 0.2227], ["Ga", 0.8333, 0.6667, 0.2227], ["Ga", 0.8333, 0.1667, 0.2227], ["N", 0.1667, 0.6667, 0.2364], ["N", 0.3333, 1.0, 0.2364], ["N", 0.1667, 0.1667, 0.2364], ["N", 0.3333, 0.5, 0.2364], ["N", 0.5, 0.8333, 0.2364], ["N", 0.5, 0.3333, 0.2364], ["N", 0.6667, 0.6667, 0.2364], ["N", 0.8333, 1.0, 0.2364], ["N", 0.6667, 0.1667, 0.2364], ["N", 0.8333, 0.5, 0.2364], ["N", 0.0, 0.8333, 0.2364], ["N", 1.0, 0.3333, 0.2364], ["H", 0.3333, 1.0, 0.2583], ["H", 0.1667, 0.1667, 0.2583], ["H", 0.3333, 0.5, 0.2583], ["H", 0.5, 0.8333, 0.2583], ["H", 0.6667, 0.6667, 0.2583], ["H", 0.6667, 0.1667, 0.2583], ["H", 0.8333, 0.5, 0.2583], ["H", 0.0, 0.8333, 0.2583], ["H", 1.0, 0.3333, 0.2583], ["O", 0.4522, 0.2999, 0.8562], ["O", 0.1575, 0.951, 0.8544], ["Hf", 0.8826, 0.9561, 0.7119], ["O", 0.4696, 0.0019, 0.8031], ["Ti", 0.4978, 0.4549, 0.8824], ["O", 0.7574, 0.7616, 0.6931], ["O", 0.2417, 0.9925, 0.7387], ["Hf", 0.1105, 0.774, 0.7423], ["O", 0.6657, 0.4974, 0.6854], ["O", 0.5743, 0.7385, 0.9122], ["Ti", 0.864, 0.5749, 0.8056], ["O", 0.3469, 0.5432, 0.7368], ["O", 0.874, 0.7778, 0.903], ["O", 0.7371, 0.0144, 0.6958], ["Hf", 0.4591, 0.734, 0.876], ["O", 0.2123, 0.7996, 0.7028], ["O", 0.0884, 0.5726, 0.7358], ["O", 0.785, 0.2251, 0.7542], ["O", 0.0821, 0.7346, 0.906], ["Hf", 0.5473, 0.4136, 0.8202], ["Hf", 0.6331, 0.1911, 0.7888], ["O", 0.9507, 0.6355, 0.839], ["O", 0.3676, 0.5255, 0.8776], ["O", 0.1509, 0.1882, 0.8569], ["Hf", 0.8841, 0.1273, 0.779], ["O", 0.0472, 0.2148, 0.9124], ["Hf", 0.9947, 0.775, 0.8708], ["O", 0.5288, 0.538, 0.9612], ["O", 0.773, 0.4327, 0.7366], ["Hf", 0.1308, 0.6604, 0.6684], ["O", 0.1478, 0.0164, 0.9111], ["O", 0.6533, 0.8268, 0.9609], ["O", 0.3457, 0.2062, 0.6388], ["O", 0.8028, 0.6517, 0.6397], ["Hf", 0.0493, 0.0382, 0.8266], ["O", 0.0391, 0.5052, 0.9606], ["O", 0.1388, 0.7934, 0.9599], ["Hf", 0.5243, 0.133, 0.9378], ["O", 0.596, 0.5636, 0.8524], ["O", 0.9407, 0.6001, 0.6891], ["Ti", 0.6729, 0.6653, 0.6602], ["O", 0.8926, 0.8528, 0.846], ["O", 0.653, 0.3457, 0.6409], ["O", 0.345, 0.7499, 0.8442], ["Hf", 0.1941, 0.1764, 0.9381], ["O", 0.9628, 0.4488, 0.7945], ["Hf", 0.0046, 0.3223, 0.9417], ["O", 0.3478, 0.1646, 0.9594], ["O", 0.2894, 0.6375, 0.6417], ["Ti", 0.3302, 0.5116, 0.6659], ["O", 0.7863, 0.3023, 0.6876], ["Ti", 0.7295, 0.7986, 0.8249], ["O", 0.5362, 0.9814, 0.6411], ["Hf", 0.4815, 0.5973, 0.7699], ["O", 0.0367, 0.0064, 0.9606], ["O", 0.6114, 0.0212, 0.9208], ["O", 0.122, 0.48, 0.9098], ["Ti", 0.5259, 0.8544, 0.9378], ["O", 0.237, 0.0496, 0.6815], ["O", 0.7571, 0.1363, 0.8066], ["Hf", 0.7801, 0.6134, 0.7223], ["O", 0.159, 0.3146, 0.9629], ["O", 0.4649, 0.9684, 0.9639], ["O", 0.1805, 0.504, 0.6882], ["Hf", 0.1675, 0.3578, 0.8815], ["O", 0.8561, 0.9596, 0.8047], ["O", 0.5011, 0.5096, 0.6415], ["O", 0.1578, 0.0155, 0.7968], ["O", 0.0124, 0.0333, 0.6398], ["Hf", 0.5709, 0.8855, 0.6723], ["O", 0.6287, 0.8311, 0.8501], ["Hf", 0.0072, 0.8361, 0.9354], ["O", 0.4204, 0.4465, 0.7968], ["O", 0.7161, 0.3905, 0.8082], ["O", 0.367, 0.7821, 0.9082], ["O", 0.3126, 0.2992, 0.9029], ["O", 0.6346, 0.606, 0.7463], ["O", 0.9541, 0.8115, 0.7279], ["O", 0.1562, 0.8001, 0.641], ["Hf", 0.4895, 0.3215, 0.6686], ["O", 0.0432, 0.1305, 0.6996], ["Hf", 0.3883, 0.7922, 0.8046], ["O", 0.4838, 0.6728, 0.6799], ["Hf", 0.158, 0.1675, 0.6649], ["O", 0.0457, 0.3378, 0.7537], ["O", 0.1881, 0.3457, 0.6413], ["Hf", 0.2884, 0.1238, 0.8778], ["O", 0.3387, 0.3603, 0.6845], ["Ti", 0.1723, 0.4669, 0.7278], ["O", 0.5038, 0.1967, 0.6978], ["O", 0.2458, 0.8187, 0.7765], ["Hf", 0.1227, 0.4206, 0.8061], ["Hf", 0.6522, 0.1529, 0.716], ["O", 0.8325, 0.9887, 0.7485], ["O", 0.5205, 0.1127, 0.751], ["Hf", 0.186, 0.6651, 0.932], ["Ti", 0.8156, 0.4487, 0.6671], ["O", 0.3449, 0.6928, 0.9595], ["O", 0.0642, 0.2166, 0.8024], ["O", 0.9705, 0.4941, 0.642], ["O", 0.9394, 0.6342, 0.7678], ["O", 0.7284, 0.6307, 0.8062], ["O", 0.5575, 0.7721, 0.7932], ["O", 0.487, 0.9625, 0.701], ["O", 0.4366, 0.1275, 0.9009], ["O", 0.8438, 0.1848, 0.9619], ["Ti", 0.6549, 0.6578, 0.9372], ["Ti", 0.3323, 0.0056, 0.7043], ["O", 0.8278, 0.7025, 0.9593], ["O", 0.6202, 0.5145, 0.9106], ["O", 0.672, 0.8177, 0.6409], ["O", 0.2847, 0.5897, 0.7896], ["Ti", 0.9209, 0.4365, 0.7551], ["Hf", 0.3287, 0.0376, 0.7792], ["O", 0.6531, 0.3001, 0.9588], ["O", 0.4626, 0.2256, 0.7973], ["O", 0.1117, 0.4207, 0.8467]]}, "definitions": "The barrier for holes is the channel's valence edge less the insulator's, and that for electrons is the insulator's conduction edge less the channel's. By our own rule, the glass's valence edge passes over one filled level for every 20 anions, which in oxides usually puts it 0.2 to 0.7 eV under the highest, and with nitrogen can put it further. Its conduction edge passes over up to as many empty levels that are spread over fewer than ten atoms.", "run_times": ["r²SCAN and HSE06 on the channel's crystal (4 atoms): 11 s on 16 vCPUs (Intel Xeon).", "melt, quench and vibrations of the glass with PET-MAD, 6 runs (99 atoms): 1,071 to 1,687 s each on 4 vCPUs (AMD EPYC, Intel Xeon).", "r²SCAN relaxation of the glass in the DFT code, 6 runs (99 atoms): 210 to 593 s each on 16 vCPUs (AMD EPYC).", "levels of the glass in the DFT code, once with HSE06 and twice with dielectric-dependent PBE0, 6 runs (99 atoms): 359 to 707 s each on 16 vCPUs (AMD EPYC, Intel Xeon).", "melt and quench of the insulator on the channel with PET-MAD, 10 runs (285 atoms): 760 to 2,083 s each on 16 vCPUs (AMD EPYC, Intel Xeon).", "r²SCAN relaxation of the stack in the DFT code, 10 runs (375 atoms): 418 to 1,786 s each on 16 vCPUs (AMD EPYC, Intel Xeon)."]}